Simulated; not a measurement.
{"formula": "NaLiPu2S4", "space_group": "Cmcm", "property": "magnetic ground state among collinear orders", "method": {"name": "r²SCAN", "program": "dft", "known_error": "On compounds of Ce, Yb and the actinides in our tests, it told rightly whether a magnet has a net moment or is an antiferromagnet in 29 of 41, and gave moments to 30 of 43 that have no magnetic order."}, "notes": ["The moments are spins alone, and a site's is that within a sphere whose radius is about 0.4 of its atom's shortest bond.", "A label such as S2 counts that element's sites, in the structure's order.", "The values with spin–orbit coupling rest on a further run, with no atom moved and the spins started along c. All the others leave it out. A small change in an actinide's spin doesn't show that the coupling matters little.", "A partly filled 5f shell has several states in r²SCAN, and a calculation can end in one that is up to 0.1 eV per atom above the lowest, with another gap and another ranking of the magnetic orders.", "The moments on plutonium are the spins alone, without the orbital moment, which opposes the spin and is usually as large or larger. The real moments on plutonium, and their order, may be quite different, or they may vanish. With five 5f electrons plutonium's real moment is about 1 μB at most, and with six it is zero, so a larger spin here doesn't mean a larger real moment.", "r²SCAN puts the filled 5f levels of plutonium too high and the empty ones too low, so the real gap may be much wider than r²SCAN's.", "With spin–orbit coupling a gap in r²SCAN is usually too narrow, so it needn't be nearer the real one than the gap without."], "caution": "Some of these results are doubtful; see the notes after them.", "structure": {"cell": {"a": 4.062, "b": 13.344, "c": 14.005}, "sites": [["Na", "4c", 0, 0.1035, 0.25], ["Li", "4c", 0, 0.8411, 0.25], ["Pu", "8f", 0, 0.3679, 0.0615], ["S", "4a", 0, 0, 0], ["S", "4c", 0, 0.4405, 0.25], ["S", "8f", 0, 0.2636, 0.6131]], "relaxed_in": "r²SCAN", "starting_structure": "a calculated one from the Alexandria database"}, "values": {"magnetic_order": "antiferromagnetic", "kind_of_order_is_decided_in_this_method": true, "net_moment_μB_per_formula_unit": 0.0, "site_moments_μB": {"Pu": [4.7, -4.7], "S2": [0.04, -0.04]}, "with_spin_orbit": {"sizes_of_spin_moments_μB": {"Pu": 4.53}}, "without_it_on_the_same_k_points": {"sizes_of_spin_moments_μB": {"Pu": 4.7}}}, "ground_state": {"method": "r²SCAN", "program": "dft", "energy_above_hull_meV_per_atom": 56}, "notes_on_the_results": {"notes": ["By their coarse meshes of k-points, the list's energies can be several meV off.", "Spins are opposed in all of the Pu–Pu pairs at 3.92 Å and in none at 4.06 Å. The spins form alternating (010) layers, 3.1 to 3.5 Å apart. The pairs that S bridges at over 140° are Pu–S–Pu at 5.65 Å (180°), all opposed.", "This is the lowest state found from 13 collinear starts. The list's distances and energies, per Pu, are from rougher runs with fewer k-points, on the structure relaxed from parallel spins. With the two compared states relaxed and with the full k-points, this state lies 18.5 meV per Pu below parallel spins. The list leaves out further states, from +0.1 up. In the list, the state at 0 is a metal."]}}